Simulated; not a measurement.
{"step": "CH3NCCH* + O* → CH2NCCH* + OH*", "face": "Ru(10-11)", "about": "Part of a network of reactions for the thermal atomic layer deposition of Ru on itself. The slab was cut from the crystal at rev-vdW-DF2's lattice (a = 2.711, c = 4.276 Å), and is 6.5 Å thick, with its lowest 50% of atoms held. In rev-vdW-DF2 its surface energy is 10% above that of the lowest face that was tried, (0001). In rev-vdW-DF2's tests of this slab with Cl, CO and an adatom, a finer k-mesh than the energies' moved an energy of adsorption by up to 0.02 eV (1.0%), a wider cell (where the site was the same) by 0.008 eV (0.4%), and more held layers by 0.09 eV (4.8%), where the percentages are of those energies' mean size.", "method": "Plane-wave PAW DFT in our DFT code. rev-vdW-DF2 made the structures and vibrations, from starts that learned potentials proposed, and r²SCAN+rVV10, optB88-vdW and RPBE are single points on those structures. optB88-vdW is close kin to rev-vdW-DF2, so their agreement shows little, and RPBE has no dispersion, so it binds large fragments too weakly. A star marks what is adsorbed. Each fragment is alone in its cell on a clean face, where a film that grows is crowded and rough. Energies are electronic, with no zero-point energy unless they say so. The slab is Ru56, with its lowest 28 atoms held, in a cell of 0.93 nm² by 22.5 Å, with a dipole correction. Its k-mesh is 2×2 shifted for structures and 3×3 for energies, which are extrapolated from a Gaussian smearing of 0.2 eV. Each energy had a search for lower electronic states. rev-vdW-DF2's also tested for a magnet, and the other methods have spin only where it found one. Wavenumbers are with the slab held still, so by the reduced mass the stretch of a bond to one of its atoms is too low, by up to about half where that atom is much the lighter. Reactants and products are each at their lowest found, and apart, from runs that aren't among those timed here. Atoms count as bonded within 1.22 times the sum of their covalent radii plus 0.1 Å, and hollows of different stacking aren't told apart.", "search": "The learned potential PET-MAD began 18 scans and 40 guesses with the bonds half made, and refined the lowest, which it also tried at 24 other places. Another learned potential climbed from 32 copies of the lowest tops. DFT tried 4 of the lowest paths, and a lower one may exist. Moves between sites and conformers are taken to be faster than the step. One calculator jumped between all these structures, which is the likely cause of any warning on its trajectory's energy.", "known_errors": ["Against 15 barriers of small molecules on Ru, Rh, Ir and NiAl, derived from measurements (three are those of functionals that match molecular beams, one of them RPBE), the mean absolute error was 0.41 eV (46% of the mean size) in rev-vdW-DF2, 0.50 (55%) in r²SCAN+rVV10, 0.35 (39%) in optB88-vdW and 0.16 (18%) in RPBE. On average rev-vdW-DF2 put the 7 from the gas 0.56 eV (77%) too low, the 5 splittings on the surface 0.29 eV (31%) too low and the 3 recombinations 0.28 eV (22%) too high. In rev-vdW-DF2, 29 differences between them of over 0.2 eV (0.87 on average) were 58% off, and 86% had the right sign. So rev-vdW-DF2 missed our pass mark (0.2 eV and 25%, with differences under 50% off and 85% right in sign). RPBE met it. Trends between faces are barely tested. No measured case had a halogen, a precursor or a large ligand, or was on Mo or a silicide.", "A random 162 steps were searched again on PET-MAD alone, about three times as hard and from another seed. In rev-vdW-DF2 its top was over 0.1 eV lower (about 14% of a typical barrier) in 24, and that much higher in 11. Only 10 of the lower ones were converged saddles that lead to the products, and those were at most 0.5 eV lower.", "As a test of the program alone, VASP made r²SCAN+rVV10 single points on the same structures for 1099 steps of smaller fragments without spin. Its barriers differed from our DFT code's by a mean 0.004 eV (0.6% of their mean size), and by at most 0.03."], "outcome": "The top is a saddle that was converged on DFT's forces, with a negative curvature along its mode. DFT relaxations from its two sides gave the structures before and after it. Those could stop at 0.05 eV/Å, so either may be a shelf and no true minimum.", "top_above_the_reactants_eV": {"rev-vdW-DF2": 1.63, "r²SCAN+rVV10": 1.74, "optB88-vdW": 1.62, "RPBE": 1.72, "range": "0.12 eV, 7% of their mean size (0.12 eV without RPBE)"}, "reaction_energy_eV": {"rev-vdW-DF2": 0.59, "r²SCAN+rVV10": 0.54, "optB88-vdW": 0.6, "RPBE": 0.75, "range": "0.21 eV, 34% of their mean size (0.06 eV without RPBE)", "signs": "agree"}, "rates": {"about": "By transition-state theory, at kT/h over the highest in free energy of the top and the two sides, with no tunnelling, diffusion or count of equivalent paths. Where two fragments meet, a constant is per site, and is to be multiplied by both coverages. The adsorbate's atoms vibrate harmonically on a rigid slab, with imaginary modes and those under 50 cm⁻¹ raised to that, which understates the entropy of what is loosely bound.", "°C": [200, 300, 400], "forward": {"rev-vdW-DF2_zero_point_change_to_the_top_eV": -0.15, "rev-vdW-DF2_prefactor_over_the_top_at_300_°C_per_s": "2.2e+12", "log10_rate_constant_per_s": {"rev-vdW-DF2": [-3.4, -0.7, 1.3], "r²SCAN+rVV10": [-4.6, -1.6, 0.5], "optB88-vdW": [-3.3, -0.5, 1.4], "RPBE": [-4.3, -1.4, 0.7], "range": [1.3, 1.1, 0.9], "range_without_RPBE": [1.3, 1.1, 0.9]}}, "backward": {"rev-vdW-DF2_zero_point_change_to_the_top_eV": -0.12, "rev-vdW-DF2_prefactor_over_the_top_at_300_°C_per_s": "6.9e+12", "log10_rate_constant_per_s": {"rev-vdW-DF2": [2.9, 4.7, 5.9], "r²SCAN+rVV10": [1.3, 3.3, 4.8], "optB88-vdW": [3.3, 5.0, 6.1], "RPBE": [3.8, 5.4, 6.5], "range": [2.5, 2.1, 1.7], "range_without_RPBE": [2.0, 1.7, 1.3]}}}, "in_rev-vdW-DF2": {"apart": {"CH3NCCH*": "C to 3 Ru; C to 2 Ru; N to 2 Ru", "O*": "O to 3 Ru", "CH2NCCH*": "C to 2 Ru (×2); N to 2 Ru; C to 1 Ru", "OH*": "O to 3 Ru"}, "along_the_path": {"before": {"eV_against_the_top_on_the_structures_mesh": -1.52, "parting_C5–H7_Å": 1.1, "forming_H7–O9_Å": 2.61, "bonded": "C to 2 Ru (×2); N to 2 Ru; O to 3 Ru"}, "top": {"eV_against_the_top_on_the_structures_mesh": 0.0, "parting_C5–H7_Å": 1.6, "forming_H7–O9_Å": 1.11, "bonded": "C to 2 Ru (×2); N to 2 Ru; O to 2 Ru"}, "after": {"eV_against_the_top_on_the_structures_mesh": -0.35, "parting_C5–H7_Å": 4.12, "forming_H7–O9_Å": 0.97, "bonded": "C to 2 Ru (×2); N to 1 Ru; O to 3 Ru"}}, "at_the_top": {"bonds_to_the_slab_Å": {"C1–Ru(s)": [2.12, 2.12], "C3–Ru(s)": [2.03, 2.11], "N4–Ru(s)": [2.2, 2.25], "O9–Ru(s)": [2.06, 2.08]}, "own_bonds_Å": {"C1–H2": 1.1, "C1–C3": 1.43, "C3–N4": 1.38, "N4–C5": 1.38, "C5–H6": 1.1, "C5–H8": 1.09, "H7–O9": 1.11}, "bader_charge_e": -1.38, "bader_charges_e": {"C1": -0.32, "H2": 0.06, "C3": 0.13, "N4": -1.1, "C5": 0.27, "H6": 0.04, "H7": 0.46, "H8": 0.05, "O9": -0.98}, "work_function_eV": {"clean": 5.2, "with_it": 4.69}, "d_band_centre_of_the_bonded_atoms_when_clean_eV": -1.38, "largest_move_of_a_slab_atom_Å": 0.12, "wavenumbers_cm-1": "786i 147 159 230 274 324 327 360 417 471 477 510 607 630 674 864 1006 1021 1090 1140 1160 1297 1414 1471 2958 2995 3103", "structure_Å": "C1 0.00 0.00 1.46; H2 -0.41 0.05 2.48; C3 1.41 -0.05 1.19; N4 2.57 0.54 1.65; C5 2.67 1.35 2.76; H6 1.85 1.27 3.49; H7 2.69 2.82 2.14; H8 3.68 1.46 3.16; O9 2.96 3.65 1.46; Ru(s) -0.84 -1.39 0.10; Ru(s) -0.83 1.39 0.08; Ru(s) 1.84 1.35 -0.33; Ru(s) 1.83 -1.40 -0.26; Ru(s) 4.05 -0.01 0.12; Ru(s) 1.84 4.04 -0.25; Ru(s) 4.10 2.77 -0.01"}}, "run_times": ["a search for a fragment's poses with the learned potential PET-MAD (64 atoms): 336 s on 16 vCPUs (AMD EPYC).", "a search for a step's saddles with the learned potential PET-MAD (65 atoms): 869 s on 16 vCPUs (AMD EPYC).", "rev-vdW-DF2 search for a saddle and its ends in our DFT code, with the learned potential PET-MAD choosing the steps, 2 runs (65 atoms): 578 to 1,612 s each on 16 vCPUs (AMD EPYC, Intel Xeon).", "rev-vdW-DF2 relaxation of a slab in our DFT code (56 atoms): 27 s on 16 vCPUs (AMD EPYC).", "rev-vdW-DF2 single point on a slab in our DFT code, with a search for lower electronic states, 3 runs (56 to 65 atoms): 19 to 535 s each on 16 vCPUs (AMD EPYC, Intel Xeon).", "r²SCAN+rVV10 single point on a slab in our DFT code, with a search for lower electronic states, 2 runs (56 to 65 atoms): 134 to 171 s each on 16 vCPUs (AMD EPYC).", "optB88-vdW single point on a slab in our DFT code, with a search for lower electronic states, 2 runs (56 to 65 atoms): 41 to 45 s each on 16 vCPUs (AMD EPYC).", "RPBE single point on a slab in our DFT code, with a search for lower electronic states, 2 runs (56 to 65 atoms): 33 to 65 s each on 16 vCPUs (AMD EPYC, Intel Xeon).", "searches for saddles and their ends with a learned potential, and not DFT (65 atoms): 23 s on one shared H100.", "rev-vdW-DF2 force constants of an adsorbate by finite differences in our DFT code, 2 runs (65 atoms): 362 to 1,047 s each on 16 vCPUs (Intel Xeon)."]}